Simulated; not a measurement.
{"formula": "NaPb2IO6", "space_group": "P2_1/c", "property": "band gap under pressure", "method": {"name": "r²SCAN, from cells of slightly less and more volume with the shape and atoms relaxed, at 0 K", "program": "dft", "known_error": "In our tests of r²SCAN on nine mostly stiff crystals without moments, the gap's dE/d ln V was on average 1.0 eV from the measured one and its dE/dP 7 meV per GPa, though a soft crystal's error per GPa can be many times that."}, "notes": ["The slopes leave out spin–orbit coupling, which can change them.", "The remaining notes are on the crystal's structure and ground state.", "The gap in r²SCAN is typically 20 to 30% too narrow, by our tests.", "With spin–orbit coupling a gap in r²SCAN is usually too narrow, so it needn't be nearer the real one than the gap without."], "caution": "Some of these results are doubtful; see the notes after them.", "structure": {"cell": {"a": 6.023, "b": 5.687, "c": 10.15, "beta": 125.73}, "sites": [["Na", "2a", 0, 0, 0], ["Pb", "4e", 0.2652, 0.0142, 0.7589], ["I", "2d", 0.5, 0, 0.5], ["O", "4e", 0.2077, 0.0363, 0.2796], ["O", "4e", 0.3233, 0.2057, 0.5577], ["O", "4e", 0.3306, 0.7373, 0.5204]], "relaxed_in": "r²SCAN", "starting_structure": "a calculated one from the Materials Project"}, "values": {"gap_slope_with_pressure_meV_per_GPa": 24.2, "gap_slope_with_log_volume_eV": -1.54, "least_direct_gap_slope_with_log_volume_eV": -0.85, "hydrostatic_bulk_modulus_GPa": 63.6}, "ground_state": {"method": "r²SCAN", "program": "dft", "energy_above_hull_meV_per_atom": 0, "band_gap_eV": 3.42, "band_gap_with_spin_orbit_eV": 3.26, "magnetic_order": "none"}, "notes_on_the_results": {"notes": ["With 2% less and more volume (steps of 0.02 in ln V), and the shape and atoms relaxed, the pressure changes by +1.36 and −1.18 GPa, which is a bulk modulus of 63.6 GPa. Each 1% of volume changes a by 0.43%, b by 0.21% and c by 0.31%, and the angles too.", "The r²SCAN gap changes by +33 meV when squeezed and by −28 meV when stretched, so dE/d ln V is −1.54 eV and dE/dP is 24.2 meV per GPa.", "The least direct gap changes by +18 meV when squeezed and by −16 meV when stretched, so its dE/d ln V is −0.85 eV and its dE/dP is 13.3 meV per GPa.", "A slope of under 1 eV in the volume is within the method's error, so even its sign is unsure."]}, "run_times": {"this_property": ["r²SCAN relaxation in a fixed cell, 9 runs (20 atoms, 144 k-points): from 14 s (1 step) to 30 s (5 steps) on 16 vCPUs (AMD EPYC), summing to 3.2 min.", "r²SCAN single point with band energies, 3 runs (20 atoms, 36 k-points, bands at 60 k-points): 10 to 12 s each on 16 vCPUs (AMD EPYC), summing to 32 s.", "Together these used 60 vCPU-minutes."]}}